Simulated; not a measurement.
{"formula": "CaAg5Al7", "space_group": "Imm2", "property": "electric field gradients and quadrupole couplings", "method": {"name": "r²SCAN", "program": "dft", "known_error": "In our tests on 74 crystals, 83 quadrupole couplings of various elements lay typically 10% from the measured ones, and within 25% four times in five, though small ones can be far off."}, "notes": ["The gradients are for atoms at rest. Vzz is the tensor's principal value of largest size. A coupling is the size of eQVzz/h, for the isotope's tabulated quadrupole moment Q (Stone, IAEA, INDC(NDS)-0833, 2021). A site's number counts its element's sites in the structure's order."], "caution": "Some of these results are doubtful; see the notes after them.", "structure": {"cell": {"a": 5.495, "b": 9.216, "c": 9.086}, "sites": [["Ca", "2a", 0, 0, 0], ["Ag", "2b", 0, 0.5, 0.2945], ["Ag", "8e", 0.2488, 0.2578, 0.7462], ["Al", "2a", 0, 0, 0.3555], ["Al", "2a", 0, 0, 0.6472], ["Al", "2b", 0, 0.5, 0.7289], ["Al", "4d", 0, 0.2787, 0.4954], ["Al", "4d", 0, 0.355, 0.0062]], "relaxed_in": "r²SCAN", "starting_structure": "a calculated one from the Alexandria database"}, "values": {"sites": {"Ca": {"Vzz_1e21_V_per_m2": -0.35, "asymmetry": 0.58, "isotope": "43Ca", "quadrupole_coupling_size_MHz": 0.347, "highest_NQR_line_MHz": 0.072}, "Ag1": {"Vzz_1e21_V_per_m2": -4.59, "asymmetry": 0.75}, "Ag2": {"Vzz_1e21_V_per_m2": -1.9, "asymmetry": 0.77}, "Al1": {"Vzz_1e21_V_per_m2": 2.12, "asymmetry": 0.73, "Vzz_axis": "along a", "isotope": "27Al", "quadrupole_coupling_size_MHz": 7.53, "highest_NQR_line_MHz": 2.08}, "Al2": {"Vzz_1e21_V_per_m2": -2.21, "asymmetry": 0.77, "Vzz_axis": "along c (towards a neighbouring Al)", "isotope": "27Al", "quadrupole_coupling_size_MHz": 7.85, "highest_NQR_line_MHz": 2.15}, "Al3": {"Vzz_1e21_V_per_m2": 1.69, "asymmetry": 0.28, "Vzz_axis": "along c", "isotope": "27Al", "quadrupole_coupling_size_MHz": 6.01, "highest_NQR_line_MHz": 1.77}, "Al4": {"Vzz_1e21_V_per_m2": 1.45, "asymmetry": 0.75, "Vzz_axis": "at 86° to its shortest bond (to Ag)", "isotope": "27Al", "quadrupole_coupling_size_MHz": 5.14, "highest_NQR_line_MHz": 1.42}, "Al5": {"Vzz_1e21_V_per_m2": 1.9, "asymmetry": 0.94, "Vzz_axis": "along a", "isotope": "27Al", "quadrupole_coupling_size_MHz": 6.72, "highest_NQR_line_MHz": 1.79}}}, "ground_state": {"method": "r²SCAN", "program": "dft", "energy_above_hull_meV_per_atom": 13, "magnetic_order": "none"}, "notes_on_the_results": {"notes": ["By Löwdin's projections, Al1's p orbital along the axis of Vzz holds 0.66 electrons, and the two across it 0.83 each on average; Al2's p orbital along the axis of Vzz holds 0.88 electrons, and the two across it 0.77 each on average; Al5's p orbital along the axis of Vzz holds 0.67 electrons, and the two across it 0.85 each on average. These counts move charge from anions to cations, so they compare only between sites with like neighbours, and to about 0.03 electron. In our tests an imbalance of under 0.2 electron followed the gradient poorly.", "At Ca, Ag1 and Ag2, a coarser mesh of k-points may change the gradient by up to a quarter, or by 0.04 × 10²¹ V/m² where it is small.", "Where the asymmetry is near 1, Vzz's sign and axis say little."]}, "run_times": {"this_property": ["r²SCAN single point with electric field gradients, 2 runs (13 atoms): 11 s (384 k-points) and 15 s (864 k-points) on 16 vCPUs (AMD EPYC).", "r²SCAN single point (13 atoms, 384 k-points): 15 s on 16 vCPUs (AMD EPYC).", "Together these used 11 vCPU-minutes."]}}